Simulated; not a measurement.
{"formula": "HfZr2Co", "space_group": "Pnma", "property": "electric field gradients and quadrupole couplings", "method": {"name": "r²SCAN", "program": "dft", "known_error": "In our tests on 74 crystals, 83 quadrupole couplings of various elements lay typically 10% from the measured ones, and within 25% four times in five, though small ones can be far off."}, "notes": ["The gradients are for atoms at rest. Vzz is the tensor's principal value of largest size. A coupling is the size of eQVzz/h, for the isotope's tabulated quadrupole moment Q (Stone, IAEA, INDC(NDS)-0833, 2021).", "Spin–orbit coupling is left out, which can move the gradients at and beside Hf. In our tests it moved some heavy elements' by next to nothing, and Bi's in Bi₂Se₃ by over half.", "The remaining notes are on the crystal's structure and ground state.", "r²SCAN puts the magnetic metals Cr, Fe and Co too low in energy beside many of their compounds, so one that has been made can seem unstable, most of all where that element is among its competing phases."], "caution": "Some of these results are doubtful; see the notes after them.", "structure": {"cell": {"a": 6.123, "b": 9.117, "c": 5.691}, "sites": [["Hf", "4c", 0.0372, 0.25, 0.1582], ["Zr", "8d", 0.1823, 0.0626, 0.6693], ["Co", "4c", 0.386, 0.25, 0.9223]], "relaxed_in": "r²SCAN", "starting_structure": "a calculated one from the Alexandria database"}, "values": {"sites": {"Hf": {"Vzz_1e21_V_per_m2": -11.4, "asymmetry": 0.88, "isotope": "177Hf", "quadrupole_coupling_size_MHz": 927, "highest_NQR_line_MHz": 182}, "Zr": {"Vzz_1e21_V_per_m2": 5.77, "asymmetry": 0.34, "isotope": "91Zr", "quadrupole_coupling_size_MHz": 24.6, "highest_NQR_line_MHz": 7.21}, "Co": {"Vzz_1e21_V_per_m2": 7.99, "asymmetry": 0.22, "Vzz_axis": "at 48° to its shortest bond (to Hf)", "isotope": "59Co", "quadrupole_coupling_size_MHz": 81.2, "highest_NQR_line_MHz": 17.3}}}, "ground_state": {"method": "r²SCAN", "program": "dft", "energy_above_hull_meV_per_atom": 91, "magnetic_order": "none"}, "notes_on_the_results": {"notes": ["By Löwdin's projections, Co's d orbitals hold 7.93 electrons, and dxy + dx²−y² − (dxz + dyz)/2 − dz² is −0.01, with z along the axis of Vzz. These counts move charge from anions to cations, so they compare only between sites with like neighbours, and to about 0.03 electron. A positive imbalance makes Vzz more positive, but uneven p orbitals, which aren't counted, often outweigh it.", "At Hf and Zr, a coarser mesh of k-points may change the gradient by up to a quarter, or by 0.04 × 10²¹ V/m² where it is small.", "Where the asymmetry is near 1, Vzz's sign and axis say little.", "The remaining notes are on the crystal's structure and ground state.", "Another structure of this formula, one from Alexandria in space group Cmcm, lies 22 meV per atom below the crystal."]}, "run_times": {"this_property": ["r²SCAN single point with electric field gradients, 2 runs (16 atoms): 24 s (294 k-points) and 38 s (560 k-points) on 16 vCPUs (Intel Xeon).", "r²SCAN single point (16 atoms, 294 k-points): 41 s on 16 vCPUs (Intel Xeon).", "Together these used 27 vCPU-minutes."]}}